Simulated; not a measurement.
{"formula": "Cs5SbO", "space_group": "Immm", "property": "relaxed structure and formation energy", "method": {"name": "r²SCAN+rVV10", "program": "dft", "known_error": "On compounds with a large volume per atom in our tests, it missed measured formation enthalpies by 0.06 eV per atom and volumes by 1.7% on average. Its competing phases and elements may have used any of our builds. Put on one zero, their energies agreed within 0.13 meV per atom in nine of ten, but about one magnetic run in fifty ended in another state."}, "notes": ["The values with spin–orbit coupling rest on a further run, with no atom moved. All the others leave it out.", "The hull is built from a list of measured and predicted phases of these elements, in the same method. Most of those were relaxed by a learned potential and then loosely by DFT, which in a few left the potential's cell as it was.", "A label such as Cs1 counts that element's sites, in the structure's order.", "The formation energy is relative to bcc Cs, rhombohedral Sb and O₂ molecules.", "Without spin–orbit coupling, a narrow gap in r²SCAN+rVV10 of a compound of Sb, Te, Hg or Tl can be too wide as well as too narrow."], "caution": "Some of these results are doubtful; see the notes after them.", "structure": {"cell": {"a": 6.262, "b": 8.028, "c": 11.598}, "sites": [["Cs", "2a", 0, 0, 0], ["Cs", "8l", 0, 0.2478, 0.3445], ["Sb", "2d", 0.5, 0, 0.5], ["O", "2b", 0, 0.5, 0.5]], "relaxed_in": "r²SCAN+rVV10", "before_relaxation": {"source": "a calculated one from the Alexandria database", "space_group": "Immm", "cell": {"a": 6.248, "b": 8.227, "c": 13.127}, "sites": [["Cs", "2a", 0, 0, 0], ["Cs", "8l", 0, 0.2477, 0.359], ["Sb", "2d", 0.5, 0, 0.5], ["O", "2b", 0, 0.5, 0.5]]}}, "values": {"formation_energy_eV_per_atom": -0.828, "energy_above_hull_meV_per_atom": 14, "cohesive_energy_eV_per_atom": 2.19, "band_gap_eV": 0.67, "gap_is_direct": true, "least_direct_gap_eV": 0.67, "density_g_per_cm3": 4.57, "volume_Å3_per_atom": 41.65, "magnetic_order": "none", "formation_energy_with_spin_orbit_eV_per_atom": -0.83, "band_gap_with_spin_orbit_eV": 0.63, "least_direct_gap_with_spin_orbit_eV": 0.64, "dimensions_of_bonding": 3, "is_polar": false, "nearest_neighbours_Å": {"Cs–O": 2.71, "Cs–Sb": 4.01}, "neighbours": {"Cs1": "2 O at 3.13 Å (180° apart) and 2 Sb at 4.01 Å", "Cs2": "1 O at 2.71 Å, 8 Cs at 3.61 to 4.46 Å and 3 Sb (2 at 4.13 and 1 at 4.48 Å)", "Sb": "14 Cs (2 at 4.01, 8 at 4.13 and 4 at 4.48 Å)", "O": "6 Cs (4 at 2.71 and 2 at 3.13 Å) [OCs₆ octahedron, uneven bonds, angles 83 to 97°]"}, "lowest_mixture_of_other_formulas": [{"formula": "Cs3Sb", "space_group": "Pmmn", "share_of_atoms": 0.571, "formation_energy_eV_per_atom": -0.578, "structure_is_from": "our own calculations"}, {"formula": "Cs2O", "space_group": "R-3m", "share_of_atoms": 0.429, "formation_energy_eV_per_atom": -1.195, "structure_is_from": "the Materials Project"}], "energy_above_that_mixture_meV_per_atom": 14}, "notes_on_the_results": {"notes": ["DFT reaches this structure both by itself and after a learned potential has taken the relaxation's first steps. No distortion of lower symmetry was looked for, except any that an order of spins or orbitals brings, so the crystal may be unstable against one.", "With a gap as narrow as this crystal's, r²SCAN+rVV10 can put the wrong valley lowest, as it does in Ge.", "The crystal's strongest bonds, judged by their lengths, formed layers before its relaxation, and now form a three-dimensional network. A bond that joins them, Cs–Sb, has shortened from 5.15 to 4.48 Å.", "No other structure of this formula was found to lie lower.", "No moments survive from a start with parallel spins.", "The band gap is direct, at Γ. The valence bands are as high at the zone-boundary point k = (0.5, 0, 0.5), to within 0.01 eV. Here k is in the reciprocal axes of the conventional cell."]}, "run_times": {"relaxation_and_ground_state": ["The learned potential PET-MAD, first guess at the structure, which DFT may not use (7 atoms): 13 s on 4 vCPUs (Intel Xeon).", "r²SCAN+rVV10 single point, 3 runs (7 atoms): from 8 s (45 k-points) to 11 s (32 k-points, spin-polarised) on 4 vCPUs, summing to 29 s.", "r²SCAN+rVV10 relaxation, 4 runs (7 atoms): from 9 s (144 k-points, 2 steps) to 19 s (32 k-points, 7 steps) on 4 vCPUs, summing to 50 s.", "r²SCAN+rVV10 single point with band energies, 2 runs (7 atoms, 75 k-points): 13 s (bands at 33 k-points) and 46 s (bands at 122 k-points) on 4 vCPUs.", "r²SCAN+rVV10+SOC single point with band energies (7 atoms, 45 k-points, bands at 9 k-points): 19 s on 4 vCPUs (AMD EPYC).", "Together these used 11 vCPU-minutes."]}}